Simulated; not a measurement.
{"formula": "C17H26N2O9", "space_group": "P1", "property": "Bader charges", "method": {"name": "r²SCAN+rVV10, with Bader's analysis of the density", "program": "our DFT code", "known_error": "In our tests on over 100 crystals, our DFT code's and VASP's mean charges of an element differed by 0.01 e in the median, and by about 0.3 e at most, in perchlorates, where our DFT code's match a calculation with all the electrons."}, "notes": ["Sites are numbered by element in the order of the structure's list, and are given only where an element's atoms differ by 0.05 e or more.", "A Bader charge is not an oxidation state: in a salt it's usually smaller, and in an alloy it also counts how the atoms share the space.", "Our own script averages the atoms' charges, and gives any maximum of the density on a bond between two like atoms of a non-metal or metalloid to those atoms.", "The remaining notes are on the crystal's structure and ground state.", "In a crystal of molecules, the gap in r²SCAN+rVV10 was typically 35 to 45% narrower than by G₀W₀ in our tests."], "values": {"mean_charges_e": {"C": 0.63, "H": 0.1, "O": -1.2, "N": -1.22}, "charges_of_unlike_sites_e": {"C1": 0.4, "C2": 0.42, "C3": 0.4, "C4": 0.44, "C5": 0.45, "C6": 0.39, "C7": -0.04, "C8": -0.04, "C9": 1.62, "C10": 1.62, "C11": 1.64, "C12": -0.02, "C13": -0.03, "C14": 1.62, "C15": 1.51, "C16": -0.05, "C17": 0.4, "H1": 0.06, "H2": 0.06, "H3": 0.06, "H4": 0.07, "H5": 0.49, "H6": 0.06, "H7": 0.07, "H8": 0.02, "H9": 0.09, "H10": 0.08, "H11": 0.06, "H12": 0.08, "H13": 0.09, "H14": 0.06, "H15": 0.06, "H16": 0.07, "H17": 0.09, "H18": 0.06, "H19": 0.04, "H20": 0.08, "H21": 0.07, "H22": 0.09, "H23": 0.43, "H24": 0.05, "H25": 0.06, "H26": 0.12, "O1": -1.15, "O2": -1.23, "O3": -1.14, "O4": -1.15, "O5": -1.25, "O6": -1.27, "O7": -1.24, "O8": -1.25, "O9": -1.15, "N1": -1.31, "N2": -1.13}, "mean_basin_volumes_Å3": {"C": 7.3, "H": 5.9, "O": 16.3, "N": 12.9}}, "structure": {"cell": {"a": 4.906, "b": 9.18, "c": 10.424, "alpha": 87.7, "beta": 80.84, "gamma": 85.98}, "sites": [["C", "1a", 0, 0, 0], ["C", "1a", 0.0288, 0.7558, 0.6588], ["C", "1a", 0.1273, 0.8571, 0.7508], ["C", "1a", 0.1624, 0.7729, 0.8775], ["C", "1a", 0.2143, 0.8715, 0.9849], ["C", "1a", 0.2425, 0.162, 0.8237], ["C", "1a", 0.3076, 0.3582, 0.5043], ["C", "1a", 0.2916, 0.6219, 0.2667], ["C", "1a", 0.3847, 0.2513, 0.6064], ["C", "1a", 0.3945, 0.5368, 0.9043], ["C", "1a", 0.384, 0.7112, 0.1468], ["C", "1a", 0.6584, 0.4485, 0.8625], ["C", "1a", 0.7153, 0.9063, 0.378], ["C", "1a", 0.7808, 0.7986, 0.482], ["C", "1a", 0.8421, 0.187, 0.1577], ["C", "1a", 0.9251, 0.2981, 0.2434], ["C", "1a", 0.983, 0.0801, 0.8693], ["H", "1a", 0.0912, 0.3979, 0.5242], ["H", "1a", 0.1489, 0.2982, 0.235], ["H", "1a", 0.0674, 0.6226, 0.2896], ["H", "1a", 0.1861, 0.6692, 0.6276], ["H", "1a", 0.2476, 0.1166, 0.1082], ["H", "1a", 0.3534, 0.3068, 0.4103], ["H", "1a", 0.2783, 0.2339, 0.8993], ["H", "1a", 0.331, 0.8946, 0.7062], ["H", "1a", 0.4384, 0.4506, 0.5006], ["H", "1a", 0.4256, 0.0891, 0.7956], ["H", "1a", 0.378, 0.5105, 0.2496], ["H", "1a", 0.4271, 0.9052, 0.9644], ["H", "1a", 0.3783, 0.6615, 0.3481], ["H", "1a", 0.4916, 0.9304, 0.3915], ["H", "1a", 0.6414, 0.3874, 0.7766], ["H", "1a", 0.6946, 0.3722, 0.9415], ["H", "1a", 0.778, 0.8574, 0.2831], ["H", "1a", 0.8329, 0.5161, 0.8382], ["H", "1a", 0.8079, 0.1608, 0.8856], ["H", "1a", 0.7995, 0.9555, 0.0334], ["H", "1a", 0.8437, 0.4058, 0.2139], ["H", "1a", 0.8362, 0.7105, 0.7041], ["H", "1a", 0.8721, 0.0272, 0.6969], ["H", "1a", 0.8345, 0.2751, 0.3443], ["H", "1a", 0.8183, 1.0066, 0.3817], ["H", "1a", 0.9787, 0.7142, 0.9145], ["O", "1a", 0.193, 0.255, 0.7138], ["O", "1a", 0.2004, 0.4949, 0.9797], ["O", "1a", 0.1716, 0.7919, 0.1077], ["O", "1a", 0.3986, 0.6707, 0.8456], ["O", "1a", 0.5974, 0.1736, 0.5951], ["O", "1a", 0.5979, 0.1778, 0.1435], ["O", "1a", 0.6202, 0.7108, 0.0911], ["O", "1a", 0.6742, 0.6833, 0.5071], ["O", "1a", 0.9747, 0.8439, 0.5464], ["N", "1a", 0.0502, 0.0989, 0.0971], ["N", "1a", 0.917, 0.9758, 0.7798]], "relaxed_in": "r²SCAN+rVV10", "starting_structure": "a measured one from the Crystallography Open Database"}, "ground_state": {"method": "r²SCAN+rVV10", "program": "our DFT code", "energy_above_hull_meV_per_atom": 171, "magnetic_order": "none"}, "notes_on_the_results": {"notes": ["The basins leave out 3% of the cell, where the density is under 0.001 electrons per bohr³.", "The remaining notes are on the crystal's structure and ground state.", "Its volume ends 11% smaller than in the measured structure from which it began. The calculation leaves out thermal and zero-point expansion."]}, "run_times": {"this_property": ["Our DFT code, r²SCAN+rVV10 single point with Bader charges (54 atoms, 84 k-points): 51 s on 16 vCPUs (AMD EPYC)."]}}